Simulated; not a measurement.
{"formula": "Hf3N4", "space_group": "I-43d", "property": "Raman spectrum", "method": {"name": "harmonic modes at Γ, from force constants, Born charges and Raman tensors by perturbation theory in r²SCAN, with Placzek's formula for a powder's areas at 532 nm and 300 K, off resonance", "program": "The DFT code, with our own scripts for the modes, their symmetries and their areas", "known_error": "In our tests on 40 insulators, half of 110 measured Raman lines were met within 1.4%, and nine in ten within 7%; the line of largest area was the one that is measured strongest in 8 of 10 crystals (whose spectra we took from memory), and no efficiency was set against a measured one."}, "notes": ["Strongest means of largest area. Widths aren't calculated, and a narrow line may stand taller.", "Only a few kinds of bond are examined in naming a mode's motion, so it may also stretch others.", "Polar modes are given at their transverse frequencies, with only the Raman area that is scattered within about 15 cm⁻¹ of those. Their longitudinal and oblique waves scatter at other frequencies, and are left out of the lines, the total and the shares.", "The values leave out spin–orbit coupling.", "The remaining notes are on the crystal's structure and ground state.", "The measured crystal that matches it was made under high pressure, and may be only metastable at normal pressure.", "A real form can lie above another if it is made at high pressure or temperature. DFT can also misrank two forms, as r²SCAN puts rutile above anatase, and hcp Co above bcc.", "The gap in r²SCAN is typically 20 to 30% too narrow, by our tests.", "With spin–orbit coupling a gap in r²SCAN is usually too narrow, so it needn't be nearer the real one than the gap without."], "caution": "Some of these results are doubtful; see the notes after them.", "values": {"lines_allowed_by_symmetry": 9, "strongest_line_cm-1": 327, "strongest_line_percent_of_area": 60, "strongest_line_efficiency_1e-9_per_cm_per_sr": 2400, "total_efficiency_1e-9_per_cm_per_sr": 3900, "lines": [{"frequency_cm-1": 91, "symmetry": "T2", "area_percent_of_strongest": 7, "kinetic_energy_and_motion": "Hf 99%"}, {"frequency_cm-1": 101, "symmetry": "E", "area_percent_of_strongest": 20, "kinetic_energy_and_motion": "Hf 99%"}, {"frequency_cm-1": 210, "symmetry": "T2", "area_percent_of_strongest": "<1", "kinetic_energy_and_motion": "Hf 85%, N 15%"}, {"frequency_cm-1": 319, "symmetry": "T2", "area_percent_of_strongest": 21, "kinetic_energy_and_motion": "N 79%, Hf 21%; stretches Hf–N"}, {"frequency_cm-1": 327, "symmetry": "A1", "area_percent_of_strongest": 100, "kinetic_energy_and_motion": "N 100%; stretches Hf–N"}, {"frequency_cm-1": 412, "symmetry": "T2", "area_percent_of_strongest": 14, "kinetic_energy_and_motion": "N 97%; stretches Hf–N"}, {"frequency_cm-1": 519, "symmetry": "T2", "area_percent_of_strongest": 1, "kinetic_energy_and_motion": "N 98%; stretches Hf–N"}, {"frequency_cm-1": 619, "symmetry": "E", "area_percent_of_strongest": "<1", "kinetic_energy_and_motion": "N 100%; stretches Hf–N"}, {"frequency_cm-1": 702, "symmetry": "E", "area_percent_of_strongest": 2, "kinetic_energy_and_motion": "N 100%; stretches Hf–N"}], "optical_modes_by_where_symmetry_allows_them": {"Raman": "A1 + 3E", "Raman and infrared": "5T2", "neither Raman nor infrared": "2A2 + 5T1"}, "mean_electronic_permittivity": 10.08}, "structure": {"cell": {"a": 6.708}, "sites": [["Hf", "12a", 0.375, 0, 0.25], ["N", "16c", 0.0649, 0.0649, 0.0649]], "relaxed_in": "r²SCAN", "starting_structure": "a measured one from the Crystallography Open Database"}, "ground_state": {"method": "r²SCAN", "program": "dft", "energy_above_hull_meV_per_atom": 87, "magnetic_order": "none"}, "notes_on_the_results": {"notes": ["In the vibration at 327 cm⁻¹, with the largest move of an atom taken as 0.1 Å, the first-order changes of length include −0.06 to +0.07 Å for Hf–N (2.19 to 2.46 Å long, and changing most at 2.46).", "With a least direct gap of only 1.36 eV in r²SCAN, the Raman strengths are rough, and in our test a gap of 1.2 eV gave ZnO the wrong strongest line. They grow fast as a gap narrows, so any error in the gap shows in them, and a laser of 2.33 eV that is near the real gap, or above it, gives other strengths, by resonance.", "A separate calculation of its harmonic spectrum, by frozen waves, found no imaginary mode at its own wavevectors.", "The remaining notes are on the crystal's structure and ground state.", "The crystal lies 87 meV per atom above another structure of this formula, one from OQMD in space group C2/m."]}, "run_times": {"this_property": ["r²SCAN DFPT Γ-point phonons, permittivity and Born charges with their ground state (14 atoms, 6×6×6 k-mesh, further k-points of its own for the field's response): 65 s on 16 vCPUs (AMD EPYC).", "r²SCAN DFPT Raman tensors and χ⁽²⁾ with their ground state (14 atoms, 4×4×4 k-mesh, 6×6×6 k-mesh for the density and further k-points of its own for the field's response): 3.5 min on 16 vCPUs (AMD EPYC).", "Together these used 73 vCPU-minutes."]}}